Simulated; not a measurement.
{"formula": "Sr3Cr2Ge3O12", "space_group": "Ia-3d", "property": "magnetic ground state among collinear orders", "method": {"name": "r²SCAN+U (U = 1 eV on Cr)", "program": "dft", "known_error": "On oxides and halides with a U in our tests, it told rightly whether a magnet has a net moment or is an antiferromagnet in 158 of 184, missed measured ordered moments by 0.3 μB on average, and gave an order to 10 of 11 that really have none. Its competing phases and elements may have used any of our builds. Put on one zero, their energies agreed within 0.13 meV per atom in nine of ten, but about one magnetic run in fifty ended in another state."}, "notes": ["The moments are spins alone, and a site's is that within a sphere whose radius is about 0.4 of its atom's shortest bond.", "In our tests on oxides, the gap in r²SCAN with a U missed measured ones by 0.5 eV on average, and was about as often too wide as too narrow."], "caution": "Some of these results are doubtful; see the notes after them.", "structure": {"cell": {"a": 12.573}, "sites": [["Sr", "24c", 0.125, 0, 0.25], ["Cr", "16a", 0, 0, 0], ["Ge", "24d", 0.375, 0, 0.25], ["O", "96h", 0.0377, 0.0463, 0.6493]], "relaxed_in": "r²SCAN+U (U = 1 eV on Cr)", "starting_structure": "a guess, made by putting other elements into a known structure and scaling its cell"}, "values": {"magnetic_order": "antiferromagnetic", "kind_of_order_is_decided_in_this_method": true, "net_moment_μB_per_formula_unit": 0.0, "site_moments_μB": {"Cr": [2.48, -2.48]}, "list_of_orders": [{"order": "the ground state's order (spins opposed in all of the Cr–Cr pairs at 5.44 Å and none at 6.29 Å)", "energy_meV_per_magnetic_atom": -2.2}, {"order": "spins opposed in 3/4 of the Cr–Cr pairs at 5.44 Å and 1/4 at 6.29 Å", "energy_meV_per_magnetic_atom": -1.1}, {"order": "spins opposed in half of the Cr–Cr pairs at 5.44 Å and 1/3 at 6.29 Å", "energy_meV_per_magnetic_atom": -0.4}, {"order": "spins opposed in 5/8 of the Cr–Cr pairs at 5.44 Å and half at 6.29 Å", "energy_meV_per_magnetic_atom": -0.3}, {"order": "parallel spins", "energy_meV_per_magnetic_atom": 0}]}, "ground_state": {"method": "r²SCAN+U", "program": "dft", "energy_above_hull_meV_per_atom": 0}, "notes_on_the_results": {"notes": ["By their coarse meshes of k-points, the list's energies can be several meV off.", "Spins are opposed in all of the Cr–Cr pairs at 5.44 Å and in none at 6.29 Å. The spins form alternating (100) layers, 3.1 Å apart.", "This is the lowest state found from 16 collinear starts. The list's distances and energies, per Cr, are from rougher runs with fewer k-points, on the structure relaxed from parallel spins. With the full k-points, and relaxed only where that promised a gain, this state lies 2.1 meV per Cr below parallel spins. Relaxing this order promised next to no gain, so its structure is the one to which the parallel start relaxed. The list leaves out further states, from 0.0 up."]}}